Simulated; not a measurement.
{"formula": "Fe2Ir", "space_group": "Cmcm", "property": "magnetocrystalline anisotropy and orbital moments", "method": {"name": "r²SCAN with spin–orbit coupling, in the projected form, by second variation, summed by tetrahedra", "program": "dft", "known_error": "On 20 ferromagnetic metals in our tests, given their measured structures and orders, it had the measured easy direction for 16 and the anisotropy constant within a factor of two for 10, but another order can reverse its sign. r²SCAN has no unique form for spins that can tilt. On 60 random magnets with small cells, in the DFT code but with smearing, older PAW data and coarser k-meshes, the spin–orbit part in its multicollinear form, which we trust less, differed from the projected form's by a median of 21%, and had the other sign for 6. In the projected form, second variation came within 10% of self-consistent runs for 56 of the 58 of those that had both."}, "notes": ["These values belong to the calculated collinear order, which may well not be the real one, and another order would have others.", "The anisotropy field is 2K/M, the magnetic hardness is √(K/μ₀M²), and the bound on the energy product is for a coercivity as large as that field.", "With so heavy an element, second variation can be a third off a self-consistent result.", "The anisotropy is for 0 K, and includes the dipolar energy. We haven't tested the orbital moments against measurements.", "An element's sites are numbered as they come in the structure.", "The remaining notes are on the crystal's structure and ground state.", "r²SCAN puts the magnetic metals Cr, Fe and Co too low in energy beside many of their compounds, so one that has been made can seem unstable, most of all where that element is among its competing phases.", "The magnetic orders were compared without spin–orbit coupling, which is strong on Ir, and can change which is lowest.", "r²SCAN can give a metal moments that are too large, or that the real one lacks, and can choose the wrong order."], "caution": "The crystal's structure or ground state is in some doubt; see the notes after the results.", "structure": {"cell": {"a": 2.935, "b": 12.647, "c": 4.215}, "sites": [["Fe", "4c", 0, 0.0874, 0.25], ["Fe", "4c", 0, 0.7486, 0.25], ["Ir", "4c", 0, 0.4161, 0.25]], "relaxed_in": "r²SCAN", "starting_structure": "a calculated one from the Alexandria database"}, "values": {"anisotropy_constant_MJ_per_m3": 2.47, "anisotropy_energy_meV_per_magnetic_atom": 0.3, "easy_axis": "b", "hard_axis": "a", "direction_is_clear_of_the_k_point_error": true, "anisotropy_field_T": 3.0, "magnetic_hardness_parameter": 0.84, "bound_on_the_energy_product_kJ_per_m3": 868, "spin_magnetisation_T": 2.09, "orbital_moments_μB": {"spins along b": {"Fe1": 0.11, "Fe2": 0.062, "Ir": 0.117}, "spins along c": {"Fe1": 0.089, "Fe2": 0.086, "Ir": 0.122}}}, "ground_state": {"method": "r²SCAN", "program": "dft", "energy_above_hull_meV_per_atom": 20, "magnetic_order": "ferromagnetic"}, "notes_on_the_results": {"notes": ["Spin–orbit coupling is added to the collinear state by second variation. In r²SCAN the spin moments within atomic spheres are Fe1 3.21, Fe2 3.06, Ir 0.94 μB. The magnetic atoms are taken to be those of Fe1 and Fe2.", "The easiest direction is b. Spins along c cost 0.301 meV per magnetic atom more, and along a, the hardest, 1.034. The barrier between the first two is K = 2.47 MJ/m³, to within about 0.12 from the k-points and how they are summed.", "In meV per magnetic atom, the energy along c less that along b is made of +0.306 from spin–orbit coupling in second variation with smearing, −0.005 from removing the smearing and +0.000 from the dipolar fields between the atoms (without a sample's shape). Half the change in each element's spin–orbit energy is Fe +0.005, Ir +0.283. That splits what two elements cause together equally between them, and would add up to the first part if second order were exact.", "Orbital moments are means over a site's atoms, projected on orthogonalised (Löwdin) atomic orbitals, in second variation, and positive where parallel to the atom's spin.", "The dipolar part is summed over the spin density of the run without spin–orbit coupling. It leaves out each atom's field on itself, taking an atom to be all the points that lie nearest to it.", "In its projected form, r²SCAN sees the spin density only along the direction that is being tested, so a tilt of the spins away from that direction has no exchange field.", "The finest k-mesh has 18,225 points. The directions' energies are summed on it by tetrahedra, which have no smearing but converge more slowly with the k-mesh. The density, the spin and orbital moments and the elements' shares have a Gaussian smearing of 0.1 eV. The PAW data and the cutoff, of 627 eV, are the defaults of the DFT code.", "The remaining notes are on the crystal's structure and ground state.", "The crystal's relaxation moved far from the starting structure."]}, "run_times": {"this_property": ["r²SCAN single point (6 atoms, 675 k-points, spin-polarised): 30 s on 4 vCPUs (Intel Xeon).", "NumPy and SciPy, dipolar sum over the spin density: 3 s on 4 vCPUs (Intel Xeon).", "r²SCAN single point with force-theorem magnetic anisotropy, continued from the converged state, 2 runs (6 atoms, 675 k-points, spin-polarised): 4.6 min (5,400-point k-mesh for the non-self-consistent bands) and 11 min (18,225-point k-mesh for the non-self-consistent bands) on 4 vCPUs (Intel Xeon).", "Together these used 64 vCPU-minutes."]}}